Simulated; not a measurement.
{"material": "amorphous Zr₆₇Si₃₃ oxide", "family": "amorphous high-κ oxides", "design": {"base": "Zr", "second": "Si", "second_percent": 33, "third": null, "third_percent": 0, "fourth": null, "fourth_percent": 0, "nitrogen": 0}, "nominal_atomic_percent": {"O": 66.67, "Si": 11.0, "Zr": 22.33}, "method": "One cell of this glass, which learned potentials quenched from the melt and DFT then relaxed. One cell's values scatter about the glass's. Springs kept the hot anions from pairing. So fast a quench leaves more disorder than a real glass has, and the composition may really crystallise or unmix. VASP then calculated the cells in r²SCAN+rVV10 at one k-point, without spin. A cell counts as relaxed if no force is over 0.15 eV/Å. A learned potential proposes how the ions follow a strain or a field, and directions in which it slides are pinned. That can leave one cell's modulus a fifth too high. The moduli are Voigt's averages, an upper bound. Neighbours are counted within 1.32 times the cation's usual distance to its three nearest anions, and their means are over the cations. The mean bond length averages each kind of bond's median. The formation energy is from the elements' crystals and molecules, whose runs had their own cutoff and k-meshes, with no correction. The electrons' responses are plain r²SCAN's. The spectrum is of independent electrons on a finer mesh, with the empty bands raised by HSE06's shift. Tauc's line is fitted where α is 30,000 to 200,000 per cm, and no gap is given where it ends well below the cells' lowest transitions. The index is at 633 nm, from ε∞ in a finite field, with that spectrum's dispersion.", "check_against_measurements": {"summary": "Against measurements on dense films and bulk glasses of oxides and oxynitrides, this method's mean error, and its root-mean-square error in a change, were: density 1% low and 5% (45 cases); Young's modulus 18% low and 21% (29 cases); index 1% high and 3% (34 cases); dielectric constant κ 3% low and 37% (76 cases); Tauc gap 13% low and 23% (31 cases, and 1 with no value). Over amorphous materials of all sorts, they were 1% high and 2% for 50 bond lengths, and 1% high and 13% for 53 coordination numbers. No formation energy or thermal conductivity was compared.", "properties": {"density": {"bar": "met", "least_change_taken_as_resolved": "12%"}, "Young's modulus": {"bar": "missed, with an error in a change of 21% (23% among films), against a bar of 11% and 64% for predicting no change", "least_change_taken_as_resolved": "26%"}, "refractive index": {"bar": "missed, with an error in a change of 4.1% among films, against a bar of 3.5% and 19% for predicting no change", "least_change_taken_as_resolved": "7%"}, "dielectric constant κ": {"bar": "missed, with an error in a change of 37% (45% among films), against a bar of 15% and 90% for predicting no change", "least_change_taken_as_resolved": "57%"}, "Tauc gap": {"bar": "missed, with an error in a change of 23%, against a bar of 9% and 39% for predicting no change", "least_change_taken_as_resolved": "26%"}, "mean bond length": {"bar": "missed, with an error in a change of 2.7% among films, against a bar of 2% and 22% for predicting no change", "least_change_taken_as_resolved": "4%"}, "mean coordination number": {"bar": "missed, with an error in a change of 13% (15% among films), against a bar of 10% and 69% for predicting no change", "least_change_taken_as_resolved": "17%"}}}, "known_limit": "In the comparison with measurements, five of nine films with much La or Zr had a calculated κ of 1.6 to 1.8 times the measured one, though two of LaLuO₃ had a third too little. So a rise in κ that comes from adding either may not be real.", "atoms_in_the_cell": {"O": 66, "Si": 11, "Zr": 22}, "density_g_per_cm3": 4.455, "youngs_modulus_gpa": 109.325, "mean_coordination": 5.485, "mean_bond_length_angstrom": 2.0, "formation_energy_ev_per_atom": -3.407, "static_dielectric_constant": 15.216, "refractive_index": 1.96, "tauc_gap_ev": 5.446, "bulk_modulus_gpa": 92.355, "shear_modulus_gpa": 41.96, "electronic_dielectric_constant": 3.733, "hse06_gap_between_levels_at_gamma_ev": 5.424, "failures": [], "structure_from_the_learned_potential": {"cubic_cell_side_angstrom": 10.788, "positions_angstrom": {"O": [[7.437, 6.994, 3.283], [5.005, 0.008, 9.45], [3.198, 0.572, 6.865], [5.288, 7.37, 0.974], [7.5, 10.205, 9.987], [3.18, 3.232, 7.674], [7.778, 7.553, 9.5], [2.212, 9.7, 2.713], [1.916, 3.282, 2.061], [10.446, 10.195, 0.376], [5.335, 8.15, 9.044], [5.319, 8.126, 6.273], [10.195, 10.269, 5.804], [8.975, 3.534, 2.124], [1.386, 5.079, 8.232], [6.091, 10.534, 1.934], [8.759, 1.415, 8.896], [8.245, 3.623, 10.215], [8.043, 9.249, 1.257], [0.338, 1.474, 1.951], [8.031, 4.442, 6.033], [3.626, 0.924, 1.28], [1.763, 0.715, 4.596], [9.666, 2.415, 4.722], [0.528, 8.213, 6.791], [10.063, 3.435, 8.054], [3.5, 2.614, 3.863], [1.049, 2.236, 6.922], [9.206, 5.786, 8.045], [2.87, 3.472, 10.375], [10.062, 10.231, 3.106], [9.779, 7.499, 1.178], [6.583, 5.582, 8.031], [8.563, 0.907, 1.394], [0.131, 7.547, 9.746], [6.33, 10.252, 7.246], [1.674, 7.281, 1.232], [6.525, 4.087, 3.18], [10.572, 7.745, 3.961], [9.166, 9.235, 8.079], [5.607, 2.55, 8.738], [4.447, 5.336, 4.17], [7.602, 1.537, 6.325], [6.82, 5.322, 0.925], [3.533, 9.143, 0.047], [0.4, 5.157, 3.105], [3.881, 5.806, 6.86], [1.623, 3.834, 5.106], [0.236, 5.268, 0.267], [2.874, 8.909, 5.393], [10.637, 5.7, 5.722], [5.048, 3.363, 0.771], [6.53, 1.443, 0.166], [2.043, 6.495, 4.384], [10.728, 2.687, 10.313], [2.479, 1.159, 9.323], [5.036, 10.742, 4.393], [7.836, 7.165, 6.383], [4.563, 5.285, 9.799], [0.767, 10.478, 8.047], [5.144, 3.229, 5.999], [3.643, 5.375, 1.611], [7.083, 1.477, 3.72], [4.51, 7.701, 3.364], [3.185, 9.417, 8.283], [7.589, 9.835, 4.076]], "Si": [[2.329, 0.046, 8.178], [4.315, 9.326, 9.478], [0.417, 6.271, 4.291], [6.369, 0.001, 3.486], [7.925, 5.695, 7.075], [7.274, 0.003, 0.764], [9.356, 2.814, 9.391], [10.512, 9.549, 7.231], [10.072, 0.286, 1.67], [0.332, 6.846, 0.478], [3.944, 4.468, 0.301]], "Zr": [[10.542, 3.582, 6.033], [1.427, 3.15, 8.786], [5.784, 6.086, 2.66], [6.216, 6.514, 10.235], [10.769, 3.67, 1.464], [4.318, 1.712, 10.442], [4.523, 9.935, 6.112], [1.195, 9.59, 4.403], [9.199, 8.869, 10.303], [8.746, 0.692, 4.986], [0.189, 6.528, 7.892], [6.861, 1.009, 8.575], [8.78, 8.318, 2.908], [6.785, 3.19, 4.943], [2.86, 2.373, 5.825], [4.83, 4.352, 7.768], [7.252, 3.296, 1.195], [6.996, 8.387, 7.7], [2.671, 4.54, 3.427], [2.344, 1.329, 2.664], [3.871, 6.98, 5.29], [3.354, 8.192, 1.742]]}}, "structure_relaxed_by_dft": {"cubic_cell_side_angstrom": 10.792, "positions_angstrom": {"O": [[7.445, 6.993, 3.289], [5.006, 0.007, 9.453], [3.199, 0.576, 6.868], [5.287, 7.379, 0.983], [7.506, 10.215, 9.985], [3.18, 3.238, 7.677], [7.782, 7.553, 9.498], [2.221, 9.705, 2.73], [1.939, 3.28, 2.064], [10.456, 10.198, 0.366], [5.338, 8.156, 9.05], [5.33, 8.126, 6.276], [10.183, 10.266, 5.793], [8.976, 3.522, 2.122], [1.388, 5.084, 8.26], [6.084, 10.532, 1.924], [8.769, 1.415, 8.898], [8.231, 3.626, 10.204], [8.043, 9.251, 1.254], [0.346, 1.474, 1.959], [8.044, 4.437, 6.034], [3.637, 0.927, 1.283], [1.755, 0.712, 4.605], [9.685, 2.411, 4.713], [0.529, 8.222, 6.781], [10.072, 3.431, 8.058], [3.513, 2.612, 3.87], [1.052, 2.238, 6.928], [9.218, 5.773, 8.052], [2.863, 3.478, 10.379], [10.066, 10.229, 3.098], [9.773, 7.499, 1.181], [6.584, 5.604, 8.021], [8.567, 0.904, 1.395], [0.122, 7.549, 9.752], [6.339, 10.253, 7.247], [1.663, 7.293, 1.241], [6.524, 4.089, 3.169], [10.581, 7.746, 3.967], [9.165, 9.239, 8.079], [5.594, 2.549, 8.742], [4.467, 5.337, 4.187], [7.603, 1.545, 6.309], [6.823, 5.326, 0.922], [3.518, 9.141, 0.044], [0.389, 5.144, 3.12], [3.874, 5.819, 6.873], [1.63, 3.834, 5.114], [0.238, 5.266, 0.279], [2.886, 8.918, 5.405], [10.651, 5.701, 5.733], [5.045, 3.369, 0.759], [6.529, 1.444, 0.164], [2.05, 6.483, 4.384], [10.727, 2.697, 10.331], [2.479, 1.162, 9.322], [5.031, 10.744, 4.395], [7.86, 7.165, 6.377], [4.563, 5.299, 9.807], [0.764, 10.487, 8.032], [5.149, 3.25, 6.002], [3.643, 5.382, 1.622], [7.073, 1.478, 3.711], [4.513, 7.709, 3.371], [3.185, 9.42, 8.284], [7.583, 9.837, 4.066]], "Si": [[2.326, 0.047, 8.176], [4.314, 9.328, 9.484], [0.422, 6.269, 4.297], [6.36, 10.791, 3.478], [7.94, 5.693, 7.076], [7.276, 0.001, 0.761], [9.36, 2.82, 9.398], [10.508, 9.554, 7.225], [10.082, 0.286, 1.663], [0.324, 6.849, 0.479], [3.934, 4.477, 0.303]], "Zr": [[10.544, 3.583, 6.031], [1.421, 3.153, 8.797], [5.794, 6.093, 2.664], [6.217, 6.524, 10.242], [10.784, 3.673, 1.487], [4.311, 1.719, 10.443], [4.535, 9.941, 6.125], [1.196, 9.585, 4.419], [9.198, 8.873, 10.3], [8.752, 0.695, 4.969], [0.193, 6.532, 7.894], [6.868, 1.013, 8.585], [8.791, 8.324, 2.912], [6.783, 3.195, 4.935], [2.866, 2.375, 5.834], [4.824, 4.355, 7.783], [7.251, 3.302, 1.195], [6.996, 8.378, 7.69], [2.688, 4.54, 3.434], [2.354, 1.321, 2.676], [3.877, 6.983, 5.297], [3.355, 8.196, 1.745]]}}, "run_times": ["melt and quench on the learned potential PET-MAD-S 1.6 (with VASP's single points, to correct its pressure), 6 runs (99 to 102 atoms): 6,034 to 7,211 s each on 4 vCPUs (AMD EPYC).", "r²SCAN+rVV10 relaxation in VASP, 6 runs (99 to 102 atoms): 257 to 780 s each on 16 vCPUs (AMD EPYC, Intel Xeon).", "r²SCAN response to a field in VASP, 4 runs (99 to 102 atoms): 1,126 to 2,511 s each on 16 vCPUs (AMD EPYC, Intel Xeon).", "r²SCAN+rVV10 force constants in VASP, 4 runs (99 to 102 atoms): 441 to 670 s each on 16 vCPUs (AMD EPYC, Intel Xeon).", "r²SCAN+rVV10 elastic constants in VASP, 6 runs (99 to 102 atoms): 607 to 1,264 s each on 16 vCPUs (AMD EPYC, Intel Xeon).", "HSE06 levels in VASP, 4 runs (99 to 102 atoms): 183 to 306 s each on 16 vCPUs (AMD EPYC, Intel Xeon).", "r²SCAN optical spectrum in VASP, 4 runs (99 to 102 atoms): 431 to 819 s each on 16 vCPUs (AMD EPYC, Intel Xeon)."]}